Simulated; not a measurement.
{"formula": "HAsTeO5", "space_group": "P2_1/c", "property": "one free layer's structure and bands, and the energy to peel it off the crystal", "method": {"name": "r²SCAN+rVV10, with HSE06 for the gap that is marked so", "program": "dft", "known_error": "In our tests its exfoliation energies lay within the wide scatter of measurements for three crystals and 35% under the one measurement for a fourth, the gaps of 11 monolayers were on average a fifth narrower than tunnelling spectra give on a substrate (which itself narrows them), and the ionisation energies of three dichalcogenides were within 0.15 eV of the usual values on a substrate, so that with the narrow gaps their affinities came out 0.4 to 0.6 eV too large, while wide-gap BN's ionisation energy was 1.5 eV too small. Those tests were all without HSE06."}, "notes": ["The layers touch through hydrogen atoms and may be held by hydrogen bonds, which hold none of the crystals in our tests.", "X lies along the layer's a, and Y along its b.", "The layer's other figures leave out spin–orbit coupling.", "The shortest contact between the crystal's layers is H–O.", "The layer was relaxed with about 14 Å of vacuum between its images, keeping its symmetry, and wasn't tested for distortions or unstable vibrations. Its cell is converged to about 0.3% by its stress, with any steps made between relaxations in fixed cells.", "The space group and the ground state are the bulk crystal's, as are the sizes of the errors in the later notes, though their warnings about the method hold for the layer too.", "The remaining notes are on the crystal's structure and ground state.", "The gap in r²SCAN+rVV10 is typically 20 to 30% too narrow, by our tests."], "caution": "Some of these results are doubtful; see the notes after them.", "values": {"exfoliation_energy_meV_per_Å2": 24.4, "exfoliation_energy_meV_per_atom": 45, "layer_band_gap_eV": 4.21, "layer_gap_is_direct": null, "layer_least_direct_gap_eV": 4.3, "layer_least_direct_gap_at": "Γ", "layer_band_gap_hse06_eV": 5.11, "layer_band_gap_with_spin_orbit_eV": 4.09, "layer_ionisation_energy_eV": 8.04, "layer_electron_affinity_eV": 3.83, "layer_magnetic_order": "none", "layer_thickness_between_outermost_nuclei_Å": 6.1, "layer_strain_when_freed_percent": {"least": -0.7, "greatest": 0.3}, "layer_spacing_in_the_crystal_Å": 6.92, "shortest_contact_between_layers_Å": 2.77}, "structure": {"free_layer": {"layer_group_in_its_standard_setting": "p2_111", "cell": {"a": 4.709, "b": 6.193, "gamma": 90.0}, "columns": ["element", "x", "y", "height_Å"], "atoms": [["H", 0.026, 0.7823, -2.652], ["H", 0.526, 0.2176, 2.652], ["As", 0.4663, 0.8752, -1.882], ["As", 0.9663, 0.1248, 1.882], ["Te", 0.7859, 0.3684, -1.036], ["Te", 0.2859, 0.6316, 1.036], ["O", 0.2172, 0.815, -3.05], ["O", 0.5755, 0.1283, -2.181], ["O", 0.737, 0.7015, -2.057], ["O", 0.4095, 0.4347, -0.51], ["O", 0.3128, 0.8693, -0.324], ["O", 0.8128, 0.1307, 0.324], ["O", 0.9095, 0.5653, 0.51], ["O", 0.237, 0.2985, 2.057], ["O", 0.0755, 0.8717, 2.181], ["O", 0.7171, 0.185, 3.05]], "relaxed_in": "r²SCAN+rVV10"}, "bulk_crystal": {"cell": {"a": 6.237, "b": 4.695, "c": 13.865, "beta": 93.67}, "sites": [["H", "4e", 0.2519, 0.1035, 0.4442], ["As", "4e", 0.1462, 0.6644, 0.3863], ["Te", "4e", 0.3574, 0.6498, 0.6763], ["O", "4e", 0.1065, 0.0723, 0.0937], ["O", "4e", 0.1364, 0.6719, 0.7751], ["O", "4e", 0.2349, 0.5937, 0.9716], ["O", "4e", 0.3155, 0.1123, 0.8964], ["O", "4e", 0.4327, 0.229, 0.2116]], "relaxed_in": "r²SCAN+rVV10", "starting_structure": "a calculated one from the Materials Project"}}, "ground_state": {"method": "r²SCAN+rVV10", "program": "dft", "energy_above_hull_meV_per_atom": 0, "magnetic_order": "none"}, "notes_on_the_results": {"notes": ["The layer's gap comes out indirect, with its valence top at Γ and its conduction bottom at a point 0.7 of the way from Γ to X, but by under 0.1 eV, too little for the method to settle.", "In HSE06, by the DFT code, at the same positions and without spin–orbit coupling, the layer's gap is 5.11 eV, indirect by 0.11 eV. The crystal's gap in HSE06 is 4.93 eV.", "In the DFT code's r²SCAN+rVV10, the layer's gap is 4.09 eV with spin–orbit coupling and 4.21 eV without.", "The remaining notes are on the crystal's structure and ground state.", "Learned potentials relaxed some other structures of this formula and put them higher, and DFT didn't calculate them, so one may still be lower."]}, "run_times": {"this_property": ["r²SCAN+rVV10 single point, 7 runs (32 atoms, 40 k-points): 10 to 14 s each on 16 vCPUs (AMD EPYC), summing to 81 s.", "r²SCAN+rVV10 single point, 3 runs (16 atoms, cell with vacuum): from 15 s to 20 s (both of those: 20 k-points) on 4 vCPUs (AMD EPYC), summing to 54 s.", "r²SCAN+rVV10 relaxation in a fixed cell, 5 runs: from 9 s (16 atoms, 20 k-points, cell with vacuum, 7 steps) to 31 s (32 atoms, 40 k-points, 9 steps) on 16 vCPUs (AMD EPYC), summing to 74 s.", "r²SCAN+rVV10 single point with band energies, 4 runs (16 atoms, cell with vacuum): from 12 s (20 k-points, bands at 22 k-points) to 18 s (20 k-points, bands at 53 k-points) on 16 vCPUs (AMD EPYC), summing to 58 s.", "HSE06 single point with band energies, 2 runs (12 k-points): 21 s (32 atoms, bands at 3 k-points) and 33 s (16 atoms, bands at 5 k-points, cell with vacuum) on 16 vCPUs (AMD EPYC).", "r²SCAN+rVV10+SOC single point with band energies, 2 runs (16 atoms, 18 k-points, cell with vacuum): 23 s (with a search for the band edges over many further k-points) and 26 s (bands at 13 k-points) on 16 vCPUs (AMD EPYC).", "Together these used 88 vCPU-minutes."]}}